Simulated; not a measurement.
{"title": "Self-diffusion of Ta in Ta₂N, by Ta vacancies", "series": ["Guests in Ta₂N, on the Ta site"], "method": "Plane-wave PAW DFT in our DFT code, in a neutral periodic cell of the ideal crystal, of fixed size, at 0 K, with no zero-point energy or spin–orbit coupling. The learned potential PET-OMat-S 1.0 proposed starting structures, and gives none of the values. r²SCAN relaxed them with quicker settings: a 2×2×2 k-mesh, a smearing of 0.2 eV, coarser grids, larger cores for a host's late metals, and plane waves that fade out around 390 eV. r²SCAN's energies are single points at those structures, on a 6×6×6 mesh (interpolated from a coarser one) with that cutoff at 510 eV and a search for lower electronic and magnetic states, and are extrapolated from a smearing of 0.1 eV to none. PBEsol, RPBE and optB86b-vdW gave single points on the coarse mesh, with spin only where r²SCAN has moments and with those structures stretched to each one's own lattice, and take r²SCAN's correction for the mesh. Tantalum has 13 valence electrons.", "search": "The potential found 33 forms and tried 105 paths between them. r²SCAN then made 17 relaxations, screened the saddles that could matter by single points, and made 6 climbing-image elastic bands, from bent starts. No saddle's vibrations were calculated. The search allows one vacancy, within 5.5 Å of the guest, and at most one host atom on a wrong site, so it leaves out clusters of vacancies. This is diffusion through the perfect lattice, while in a real film grain boundaries are often much faster.", "definitions": "The guest is one marked atom of the host's. The migration barrier is the highest saddle of the lowest path found on which the guest can travel without end, over the defect's lowest form. The activation energy also has the cost of making the vacancy. A removed host atom goes to a reservoir at either of two limits. Each is where the host meets that pure element (body-centred cubic Ta; N₂ gas) or, if that comes first, where the other element's vacancies cost nothing. Each method has its own limits, which are named as in r²SCAN. These are outer bounds, which ignore antisites, the host's other compounds and any that the guest would form. A relaxation volume is by how much the defect would swell the crystal at a fixed shape (which the bulk modulus also assumes), and directions are on the conventional cell's three axes.", "known_errors": "Against measurements, the main method's activation energies with equilibrium vacancies, taken at a pure element's chemical potential or midway between the two and not at these records' narrower limits, were 51% off on average (2.25 eV, and at worst 101% too high, for Mo in MoSi₂) for 10 cases in TiC, ZrC, NbC, NiAl, MoSi₂, TiSi₂, CoSi₂ and TiN, and 9 were too high. That misses our mark for the values. The other functionals erred alike. The cell's size and the search's limits explain a part. The rest, which wasn't tested, is probably that real samples are off stoichiometry, and diffuse by clusters of defects or along boundaries. So diffusion in a real film may be many decades faster. The barrier wasn't checked apart from the other terms. In tests, a final mesh 1.6 times as dense moved 9 barriers by 0.01 eV on average (0.4% of their size, and 0.03 eV at most), and 21 vacancies' formation energies by 0.03 eV on average (1.4% of their size, and 0.13 eV at most). Cells of twice the size moved 14 barriers by 0.09 eV on average (3.0% of their size, and 0.39 eV at most), and 12 vacancies' formation energies by 0.07 eV on average (2.3% of their size, and 0.29 eV at most). VASP in our DFT code's place moved 7 barriers by 0.01 eV on average (0.3% of their size, and 0.02 eV at most), and 4 vacancies' formation energies by 0.01 eV on average (0.3% of their size, and 0.02 eV at most). The search can miss a lower path or form. Of 53 routes that a test searched again, twice as hard and with other potentials, 4 ended with a saddle or a resting form over 0.1 eV lower, and 2 with one that much higher, by up to 23% of the barrier. ", "host": {"name": "Ta₂N", "structure": "ε-Fe₂N type, a hexagonal metal with half its octahedral holes filled", "space_group": "P-31m (162)", "r²SCAN lattice constants, Å": [5.29, 5.29, 4.931], "r²SCAN bulk modulus, GPa": 298, "supercell": "108 sites, at least 11.67 Å from their images", "formation energy, eV per atom": {"r²SCAN": -1.03, "PBEsol": -1.06, "RPBE": -0.78, "optB86b-vdW": -1.03}, "r²SCAN mean Bader charges, e": {"Ta": 0.93, "N": -1.86}, "r²SCAN chemical potentials, in eV from the pure elements'": {"Ta-rich": {"Ta": 0.0, "N": -3.09}, "N-rich": {"Ta": -1.54, "N": 0.0}}}, "values": {"migration barrier, eV": {"r²SCAN": 3.66, "PBEsol": 3.68, "RPBE": 3.48, "optB86b-vdW": 3.56}, "vacancy's formation energy, eV": {"against pure Ta": {"r²SCAN": 2.55, "PBEsol": 2.77, "RPBE": 2.24, "optB86b-vdW": 2.67}, "Ta-rich": {"r²SCAN": 2.55, "PBEsol": 2.77, "RPBE": 2.24, "optB86b-vdW": 2.67}, "N-rich": {"r²SCAN": 1.0, "PBEsol": 1.18, "RPBE": 1.06, "optB86b-vdW": 1.12}}, "activation energy with equilibrium vacancies, eV": {"Ta-rich": {"r²SCAN": 6.21, "PBEsol": 6.45, "RPBE": 5.72, "optB86b-vdW": 6.23}, "N-rich": {"r²SCAN": 4.67, "PBEsol": 4.87, "RPBE": 4.54, "optB86b-vdW": 4.68}}, "directions": "That barrier is for travel within the (0 0 1) plane or any equivalent. A vacancy that goes further than 5.5 Å from the guest wasn't tried, and might open more directions at that barrier.", "migration barrier in all three dimensions (an upper bound), eV": {"r²SCAN": 4.35, "PBEsol": 4.35, "RPBE": 4.17, "optB86b-vdW": 4.22}, "agreement": "r²SCAN, PBEsol, RPBE and optB86b-vdW put the migration barrier from 3.48 to 3.68 eV, a spread of 5% of r²SCAN's value."}, "rates": {"about": "Each is log₁₀ of a rate in s⁻¹, as ν exp(−E/kT) with that functional's energy. ν is 3.3 THz, the frequency in a sine-shaped well of the limiting hop's r²SCAN height, length and mass. That leaves out the entropy and the number of equivalent hops, which can add two or more decades, and an error of 0.1 eV is 0.75 decades at 400 °C.", "one vacancy's passages over the highest saddle": {"100 °C": {"r²SCAN": -37.0, "PBEsol": -37.2, "RPBE": -34.5, "optB86b-vdW": -35.6}, "400 °C": {"r²SCAN": -14.9, "PBEsol": -15.1, "RPBE": -13.5, "optB86b-vdW": -14.1}, "800 °C": {"r²SCAN": -4.7, "PBEsol": -4.8, "RPBE": -3.8, "optB86b-vdW": -4.2}}}, "the lowest form, in r²SCAN": {"form": "The guest is on a site of Ta, 0.02 Å from its centre. Empty site: Ta (3.0 Å from the guest).", "guest's nearest atoms' distances, Å": {"N": [2.12, 2.15, 2.16]}, "guest's Bader charge, e": 1.04, "guest's Bader volume, Å³": 15.3, "guest's moment, μB": 0.0, "relaxation volume, Å³": -3.9, "atoms around the guest (x y z from it, Å)": "N -0.85 -1.49 -1.24; N -0.89 1.52 -1.23; N 1.77 0.01 1.24; Ta -1.77 -0.04 2.37; Ta -0.03 -2.98 0.01; Ta 0.88 -1.52 2.44; Ta 0.89 1.53 2.45; Ta -1.72 -0.04 -2.49; Ta -2.65 1.50 0.03; Ta 0.88 1.54 -2.48; Ta 0.01 3.05 0.02; Ta 2.65 1.52 0.01; Ta 2.66 -1.52 0.02; Ta 0.92 -1.53 -2.50"}, "the highest saddle, in r²SCAN": {"on a hop in which": "the guest moves 2.99 Å", "guest's nearest atoms' distances, Å": {"N": [2.0, 2.49], "Ta": [2.59]}, "guest's Bader charge, e": 0.85, "guest's Bader volume, Å³": 17.5, "guest's moment, μB": 0.0, "relaxation volume, Å³": -0.6, "atoms around the guest (x y z from it, Å)": "N -0.99 0.14 -1.74; N 1.68 1.62 0.87; Ta 0.97 0.29 2.38; N 1.68 -1.32 -1.51; Ta 2.70 0.18 -0.29; Ta -2.70 0.21 -0.38; Ta 0.83 0.16 -2.82; Ta -1.71 -1.34 2.09; N -0.92 -2.94 0.95; Ta -1.76 1.66 2.14"}, "path": {"about": "Energies here are r²SCAN's with the quicker settings, over form A, which is the lowest with the final ones. These hops can be repeated without end, and each round advances the guest by 2.65 Å along [1 1 0] on average.", "forms": {"A": {"energy, eV": 0.0, "form": "The guest is on a site of Ta, 0.02 Å from its centre. Empty site: Ta (3.0 Å from the guest)."}, "B": {"energy, eV": 0.0, "form": "The guest is on a site of Ta, 0.11 Å from its centre. Empty site: Ta (3.1 Å from the guest)."}, "C": {"energy, eV": 0.0, "form": "The guest is on a site of Ta, 0.01 Å from its centre. Empty site: Ta (4.3 Å from the guest)."}, "D": {"energy, eV": 0.0, "form": "The guest is on a site of Ta, 0.08 Å from its centre. Empty site: Ta (3.0 Å from the guest)."}}, "hops": [{"from": "A", "to": "B", "in which": "an atom of Ta moves 2.83 Å", "top, eV": 3.14}, {"from": "B", "to": "C", "in which": "an atom of Ta moves 2.99 Å", "top, eV": 3.63}, {"from": "C", "to": "D", "in which": "an atom of Ta moves 2.83 Å", "top, eV": 3.14}, {"from": "D", "to": "A", "in which": "the guest moves 2.99 Å", "top, eV": 3.63}]}, "run_times": ["r²SCAN relaxation of the perfect supercell, in our DFT code (108 atoms): 62 s on 16 vCPUs (AMD EPYC).", "r²SCAN single points at the full cutoff, on the fine mesh with a search for lower electronic states, and on the coarse mesh, in our DFT code, 7 runs (107 to 108 atoms): 356 to 577 s each on 32 vCPUs (AMD EPYC, Intel Xeon).", "single points in PBEsol, RPBE, optB86b-vdW, in our DFT code, 3 runs (107 to 108 atoms): 112 to 681 s each on 8 vCPUs (AMD EPYC).", "relaxations of a reference crystal or molecule in each functional, in our DFT code, 6 runs (1 to 9 atoms): 5 to 60 s each on 8 vCPUs (AMD EPYC).", "a search for forms and paths with the learned potential PET-OMat-S 1.0, which only proposes structures (107 atoms): 1,116 s on 8 vCPUs (AMD EPYC).", "a stretch of the search for the lowest path, which is many r²SCAN relaxations and elastic bands, in our DFT code (107 atoms): 2,648 s on 16 vCPUs (AMD EPYC).", "a search for single sites' forms with the learned potential PET-OMat-S 1.0, which only proposes structures (107 atoms): 506 s on 4 vCPUs (AMD EPYC).", "r²SCAN relaxations of one site, in our DFT code (107 atoms): 264 s on 8 vCPUs (AMD EPYC)."]}